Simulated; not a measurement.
{"formula": "C34H30N2NiO12", "space_group": "P-1", "property": "Bader charges", "method": {"name": "r²SCAN+rVV10, with Bader's analysis of the density", "program": "our DFT code", "known_error": "In our tests on over 100 crystals, our DFT code's and VASP's mean charges of an element differed by 0.01 e in the median, and by about 0.3 e at most, in perchlorates, where our DFT code's match a calculation with all the electrons."}, "notes": ["Sites are numbered by element in the order of the structure's list, and are given only where an element's atoms differ by 0.05 e or more.", "A Bader charge is not an oxidation state: in a salt it's usually smaller, and in an alloy it also counts how the atoms share the space.", "Our own script averages the atoms' charges, and gives any maximum of the density on a bond between two like atoms of a non-metal or metalloid to those atoms.", "The remaining notes are on the crystal's structure and ground state.", "Without a U, the gap in r²SCAN+rVV10 of a compound with moments on an open d shell can be several times too narrow.", "r²SCAN+rVV10 can choose the wrong magnetic order, or give one to a crystal that really has none."], "caution": "The crystal's structure or ground state is in some doubt; see the notes after the results.", "values": {"mean_charges_e": {"N": -1.31, "H": 0.27, "Ni": 1.34, "C": 0.25, "O": -1.26}, "charges_of_unlike_sites_e": {"H1": 0.63, "H2": 0.09, "H3": 0.63, "H4": 0.63, "H5": 0.63, "H6": 0.11, "H7": 0.66, "H8": 0.08, "H9": 0.05, "H10": 0.06, "H11": 0.08, "H12": 0.09, "H13": 0.07, "H14": 0.08, "H15": 0.07, "C1": -0.03, "C2": 1.7, "C3": 0.0, "C4": 0.52, "C5": -0.02, "C6": -0.03, "C7": 0.0, "C8": 0.56, "C9": 1.65, "C10": 0.0, "C11": -0.02, "C12": -0.01, "C13": -0.02, "C14": -0.01, "C15": -0.01, "C16": -0.03, "C17": -0.04}, "mean_basin_volumes_Å3": {"N": 12.3, "H": 4.8, "Ni": 8.9, "C": 10.1, "O": 16.6}}, "structure": {"cell": {"a": 9.23, "b": 9.625, "c": 10.187, "alpha": 70.32, "beta": 63.76, "gamma": 89.06}, "sites": [["N", "2i", 0.1467, 0.1342, 0.0302], ["H", "2i", -0.0181, 0.8866, 0.3352], ["H", "2i", 0.012, 0.3069, 0.0173], ["H", "2i", 0.0507, -0.0086, 0.5913], ["H", "2i", 0.2102, 0.8444, 0.919], ["H", "2i", 0.2117, 0.9301, 0.7568], ["H", "2i", 0.2018, 0.4837, 0.0178], ["H", "2i", 0.1728, 0.8938, 0.3857], ["H", "2i", 0.2611, 0.54, 0.2635], ["H", "2i", 0.2713, 0.4196, 0.6965], ["H", "2i", 0.3012, 0.2651, 0.3387], ["H", "2i", 0.2922, -0.0268, 0.0555], ["H", "2i", 0.412, 0.6287, 0.9513], ["H", "2i", 0.4516, 0.8435, 0.6681], ["H", "2i", 0.4889, 0.6967, 0.3025], ["H", "2i", 0.5049, 0.8648, 0.9404], ["Ni", "1a", 0, 0, 0], ["C", "2i", 0.0222, 0.5982, 0.3531], ["C", "2i", 0.0645, 0.7125, 0.1936], ["C", "2i", 0.1282, 0.4219, 0.5129], ["C", "2i", 0.1224, 0.2739, 0.0232], ["C", "2i", 0.1455, 0.5196, 0.3683], ["C", "2i", 0.2298, 0.3731, 0.0217], ["C", "2i", 0.2701, 0.3507, 0.517], ["C", "2i", 0.2783, 0.0879, 0.0447], ["C", "2i", 0.3063, 0.8419, 0.491], ["C", "2i", 0.3302, 0.3597, 0.6185], ["C", "2i", 0.3507, 0.2771, 0.4136], ["C", "2i", 0.3718, 0.3275, 0.0294], ["C", "2i", 0.3913, 0.1788, 0.0463], ["C", "2i", 0.4539, 0.7767, 0.486], ["C", "2i", 0.4652, 0.2955, 0.6186], ["C", "2i", 0.4878, 0.215, 0.4111], ["C", "2i", 0.5045, 0.5746, 0.9784], ["O", "2i", 0.007, 0.1731, 0.8109], ["O", "2i", 0.0024, 0.9203, 0.4071], ["O", "2i", 0.1711, 0.6926, 0.0745], ["O", "2i", 0.2118, 0.945, 0.847], ["O", "2i", 0.2118, 0.878, 0.6011], ["O", "2i", 0.2825, 0.8579, 0.3692]], "relaxed_in": "r²SCAN+rVV10", "starting_structure": "a measured one from the Crystallography Open Database"}, "ground_state": {"method": "r²SCAN+rVV10", "program": "our DFT code", "energy_above_hull_meV_per_atom": 165, "magnetic_order": "ferromagnetic", "kind_of_order_is_decided_in_this_method": false}, "notes_on_the_results": {"notes": ["The basins leave out 5% of the cell, where the density is under 0.001 electrons per bohr³.", "The remaining notes are on the crystal's structure and ground state.", "The magnetic order is undecided, since the lowest states are too close to rank with confidence. The spins lie 9.2 Å or more apart and hardly couple, so they would be paramagnetic at all but the lowest temperatures."]}, "run_times": {"this_property": ["Our DFT code, r²SCAN+rVV10 single point with Bader charges (79 atoms, 4×4×4 k-mesh, spin-polarised): 3.0 min on 16 vCPUs (AMD EPYC)."]}}